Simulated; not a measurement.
{"formula": "Ca2BiNiO6", "space_group": "P2_1/m", "property": "magnetic ground state among collinear orders", "method": {"name": "r²SCAN+U (U = 2.4 eV on Ni)", "program": "dft", "known_error": "On oxides and halides with a U in our tests, it told rightly whether a magnet has a net moment or is an antiferromagnet in 158 of 184, missed measured ordered moments by 0.3 μB on average, and gave an order to 10 of 11 that really have none. Its competing phases and elements may have used one too. Put on one zero, their energies agreed within 0.13 meV per atom in nine of ten, but about one magnetic run in fifty ended in another state."}, "notes": ["The moments are spins alone, and a site's is that within a sphere whose radius is about 0.4 of its atom's shortest bond.", "A label such as O2 counts that element's sites, in the structure's order.", "The values with spin–orbit coupling rest on a further run, with no atom moved and the spins started along c. All the others leave it out.", "The polarisation is averaged over about 0.1 eV."], "caution": "Some of these results are doubtful; see the notes after them.", "structure": {"cell": {"a": 5.423, "b": 7.89, "c": 5.718, "beta": 91.7}, "sites": [["Ca", "2e", 0.0182, 0.25, 0.4174], ["Ca", "2e", 0.4759, 0.25, 0.9473], ["Ni", "2a", 0, 0, 0], ["Bi", "2d", 0.5, 0, 0.5], ["O", "2e", 0.6187, 0.25, 0.5421], ["O", "2e", 0.9012, 0.25, 0.0275], ["O", "4f", 0.1984, 0.0539, 0.6984], ["O", "4f", 0.2936, 0.0563, 0.1921]], "relaxed_in": "r²SCAN+U (U = 2.4 eV on Ni)", "starting_structure": "a guess, made by putting other elements into a known structure and scaling its cell"}, "values": {"magnetic_order": "ferromagnetic", "kind_of_order_is_decided_in_this_method": true, "net_moment_μB_per_formula_unit": 1.0, "magnetisation_T": 0.095, "site_moments_μB": {"Ni": 1.3, "O2": -0.26, "O4": -0.04}, "spin_polarisation_at_fermi_level_percent": 100, "whole_band_gap_of_the_insulating_spin_eV": 1.71, "with_spin_orbit": {"sizes_of_spin_moments_μB": {"Ni": 1.3, "O": {"from": 0.02, "to": 0.26}}, "net_spin_moment_μB_per_formula_unit": 1.0}, "without_it_on_the_same_k_points": {"sizes_of_spin_moments_μB": {"Ni": 1.3, "O": {"from": 0.02, "to": 0.26}}, "net_spin_moment_μB_per_formula_unit": 1.0}, "list_of_orders": [{"order": "parallel spins", "energy_meV_per_magnetic_atom": 0}, {"order": "spins opposed in none of the Ni–Ni pairs at 3.94 Å, all at 5.42 Å and all at 5.72 Å", "energy_meV_per_magnetic_atom": 10.0}, {"order": "spins opposed in none of the Ni–Ni pairs at 3.94 Å, half at 5.42 Å and all at 5.72 Å", "energy_meV_per_magnetic_atom": 10.5}, {"order": "spins opposed in none of the Ni–Ni pairs at 3.94 Å, none at 5.42 Å and all at 5.72 Å", "energy_meV_per_magnetic_atom": 10.6}, {"order": "spins opposed in all of the Ni–Ni pairs at 3.94 Å, none at 5.42 Å and none at 5.72 Å", "energy_meV_per_magnetic_atom": 62}]}, "ground_state": {"method": "r²SCAN+U", "program": "dft", "energy_above_hull_meV_per_atom": 82}, "notes_on_the_results": {"notes": ["By their coarse meshes of k-points, the list's energies can be several meV off.", "Another structure of this formula, one from the Materials Project in space group C2/m, lies 11 meV per atom below the crystal.", "The pairs that O bridges at over 140° are Ni–O–Ni at 3.94 Å (148°).", "This is the lowest state found from 14 collinear starts. The list's distances and energies, per Ni, are from rougher runs with fewer k-points, on the structure relaxed from parallel spins. With the two compared states relaxed and with the full k-points, the best other state lies 5.9 meV per Ni higher. The list leaves out further states, from +12.0 up.", "The electrons with a U may settle in several states, and this is the lowest that a search found in this cell.", "It is a half-metal, with its gap in the minority spin.", "The crystal comes out as a metal with its U, which suits insulators: a U favours moments, and an order of charges or orbitals that would open a gap can be missed."]}}